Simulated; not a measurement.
{"formula": "KMoOCl4", "space_group": "P2_1/c", "property": "band gap", "method": {"name": "HSE06, without phonons or spin–orbit coupling", "program": "dft", "known_error": "In our one test on a magnet of a 4d or 5d metal HSE06's gap was about 2 eV wider than the measured one, and in 44 magnetic insulators of 3d metals it missed by 0.7 eV on average."}, "notes": ["Excitations within a partly filled d shell can absorb light far below this gap.", "An atomic sphere holds only a third to three quarters of a 4d or 5d ion's spin.", "Coordinates of k are in the reciprocal axes of the conventional cell.", "The remaining notes are on the crystal's structure and ground state.", "r²SCAN+U+rVV10 can choose the wrong magnetic order, or give one to a crystal that really has none.", "A U can give moments to a compound with one d electron that really has none, as it does the metal SrVO₃, and VO₂, whose ions really pair."], "caution": "The crystal's structure or ground state is in some doubt; see the notes after the results.", "structure": {"cell": {"a": 6.546, "b": 9.015, "c": 22.897, "beta": 92.59}, "sites": [["K", "4e", 0.1747, 0.2147, 0.034], ["K", "4e", 0.2469, 0.0098, 0.2643], ["Mo", "4e", 0.222, 0.6079, 0.1193], ["Mo", "4e", 0.286, 0.0197, 0.863], ["O", "4e", -0.0012, 0.5349, 0.135], ["O", "4e", 0.5071, 0.543, 0.3407], ["Cl", "4e", 0.0486, 0.672, 0.339], ["Cl", "4e", 0.1158, 0.6422, 0.5953], ["Cl", "4e", 0.1615, 0.1477, 0.7788], ["Cl", "4e", 0.2387, 0.5665, 0.0179], ["Cl", "4e", 0.2849, 0.5744, 0.4596], ["Cl", "4e", 0.3431, 0.6939, 0.2122], ["Cl", "4e", 0.3776, 0.2535, 0.9072], ["Cl", "4e", 0.4406, 0.1008, 0.6328]], "relaxed_in": "r²SCAN+U+rVV10 (U = 2.7 eV on Mo)", "starting_structure": "a calculated one from the Materials Project"}, "values": {"band_gap_eV": 2.96, "gap_type": "direct", "valence_top_at": "zone-boundary point k = (0, 0.5, 0)", "conduction_bottom_at": "zone-boundary point k = (0, 0.5, 0)", "least_direct_gap_eV": 2.96, "sizes_of_the_largest_moments_within_atomic_spheres_μB": {"Mo": 0.39}}, "ground_state": {"method": "r²SCAN+U+rVV10", "program": "dft", "energy_above_hull_meV_per_atom": 0, "band_gap_eV": 2.75, "magnetic_order": "antiferromagnetic", "kind_of_order_is_decided_in_this_method": false}, "notes_on_the_results": {"notes": ["The remaining notes are on the crystal's structure and ground state.", "The magnetic order is undecided, since the lowest states are too close to rank with confidence.", "The gap depends on the order: in r²SCAN+U+rVV10 and on the same k-points, another state, with a net moment of 0.5 μB per formula unit, has a gap that is 0.08 eV narrower.", "The gap in r²SCAN+U+rVV10 may be too narrow, but a U on Mo or W can also open a gap in a crystal that is really a metal."]}, "run_times": {"this_property": ["HSE06 single point with band energies, 2 runs (56 atoms, 6 k-points, bands at 1 k-point, spin-polarised): 93 s to 1.9 min each on 32 vCPUs (AMD EPYC).", "PBEsol+U single point, 2 runs (56 atoms, 4 k-points, spin-polarised): 41 to 44 s each on 4 vCPUs.", "PBEsol+U search for the lowest filling of the orbitals (56 atoms, 4 k-points, spin-polarised, light settings): 2.2 min on 4 vCPUs (AMD EPYC).", "Together these used 2.1 vCPU-hours."]}}